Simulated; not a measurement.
{"series": "the passivants of one bond (at Si5–Si120, one of the stack's own Si–Si bonds) in a stack of SiO₂ on Si(001) (model 2), by the passivant", "what_changes": "the passivant", "about": "These values are gathered from the members' own records, and the series may have further members that aren't given here. A pair of members is compared in the methods that have both. The methods disagree on it if two put it in opposite orders, each by more than any stated margin, and it's otherwise too close to tell if one is within that margin. Signs are counted likewise. A percentage is null where the mean size is within the margin. Agreement between methods doesn't show that they're right.", "quantities": [{"quantity": "the binding energy against the free atoms or radicals, in eV, with the Fermi level at mid-gap in Si", "methods_and_checks": ["Plane-wave PAW DFT, with waves that fade out about a cutoff of 510 eV and end at 561, the one k-point (¼, ¼, ¼) and 0.01 eV of Gaussian smearing. The meta-GGA r²SCAN and the screened hybrid HSE06 each relaxed all the atoms, at a fixed lattice. The learned potential PET-MAD proposed the forms. Each defect is in its lowest held charge, and a group such as OH is whole unless a note says otherwise. A layer's band edges are calculated apart, in the same functional on a k-mesh, and lined up by the potential at its inner atoms. They are the bulk material's, and lack a thin layer's confinement, though a monolayer's are those of the lone sheet. A crystal's have r²SCAN's shift from spin–orbit coupling, which nothing else has, and a glass's lie in the tails of its bands. Against 10 measured activation energies of H₂'s reaction with dangling bonds and of the H's loss, with zero-point terms, HSE06 was 0.35 eV off on average (16% of their size). That missed our marks, but beat predicting no change between like cases. The others' mean misses were: HISS 0.36 eV (17%), r²SCAN 0.39 eV (18%). At the Si and Ge of a channel, its barriers counted from H₂ in the gas were on average 0.33 eV too low (21%), and its energies to free an H atom 0.48 eV too high (18%). Some of the measured barriers count from H₂ dissolved in the oxide, which could move that first error by 0.1 eV (6%) either way. Those are all in Si, SiGe, SiC or SiO₂, and no other material's, passivant's or step's energy was checked. r²SCAN's anharmonic X–H stretches were on average 2.6% from 12 measured ones, some of them on free surfaces. That failed our check, as it did no better between like cases than predicting no change. Against 10 measured levels of dangling bonds at Si and SiC under SiO₂, HSE06 was 0.58 eV off on average (28% of the gap). That failed our check, as it did no better between like cases than predicting no change. On Si its +1/0 levels were on average 0.31 eV too low (28%), and its 0/−1 levels 0.13 eV too high (12%). On SiC those of a C adatom over a second-layer C, which may not be the measured centre, were 2.01 eV too high (62%). Against 46 measured levels of main-group defects in bulk crystals, placed in the middle of such stacks' channels, HSE06 gave a value for 43, and was 0.13 eV off on average (7% of the gap). That missed our marks, but beat predicting no change between like cases. Against 24 measured levels of transition metals placed likewise, HSE06 was 0.18 eV off on average (13% of the gap). That passed our check. Against 9 measured levels in insulators, which are less surely assigned, HSE06 gave a value for 7, and was 0.54 eV off on average (8% of the insulator's calculated gap), mostly too low. That missed our marks, but beat predicting no change between like cases. Against 36 measured valence offsets at insulators, HSE06 was 0.73 eV off on average (36% of their size), mostly too low. That missed our marks, but beat predicting no change between like cases. HSE06's isotropic hyperfine couplings were a median of 22% from 9 measured ones. That missed our marks, but beat predicting no change between like cases. For SiO₂ on Si(001) (model 2), the HSE06 barrier for holes from Si into amorphous SiO₂, as a mean over its interfaces, is 0.73 eV (16%) under the median of 4 laboratories' measurements. For SiO₂ on Si(001) (model 2), the HSE06 barrier for electrons from the valence edge of Si into amorphous SiO₂, as a mean over its interfaces, is 0.51 eV (12%) under the median of 2 laboratories' measurements. "], "members": [{"member": "2 Cl", "note": "In HSE06's charge +2, +1, −1 and −2 the named bond is still whole, and another has broken. With the passivant: In HSE06's charge +2 and +1 the defect's rebonding has left Si119 short of a bond, about 4 Å away and 2.7 Å into the Si from interface 1, Si(001) under SiO₂. In charge +1 an unpaired electron is centred there. A carrier on such an atom counts as staying at the defect, but the place given and the model of the images don't follow it there. ", "HSE06": 3.97, "HISS": 4.06, "r²SCAN": 4.44}, {"member": "2 F", "note": "With the passivant: In HSE06's charge +1 every held start rebonded, so that the defect left the site at which it was made, or spread into the glass. A level to a charge that stayed includes that rearrangement, which needn't be undone when the carrier returns.", "HSE06": 9.42, "HISS": 9.69, "r²SCAN": 9.94}, {"member": "2 H", "note": "In HSE06's charge 0 the named bond is still whole, and another has broken.", "HSE06": 4.61, "HISS": 4.78, "r²SCAN": 4.77}, {"member": "Cl", "note": "In HSE06's charge −1 the passivant is beyond a covalent bond's length from every atom of the stack. In HSE06's charge +1 and 0 the named bond is still whole, and another has broken. With the passivant: In HSE06 these atoms have left their sites in the clean stack, by up to 2.7 Å: in charge +1, O238. The energies and levels of such a charge include that rearrangement. With the passivant: In HSE06's charge 0 the defect's rebonding has left Si111 short of a bond, about 4 Å away and 2.5 Å into the Si from interface 1, Si(001) under SiO₂. In charge 0 an unpaired electron is centred there. A carrier on such an atom counts as staying at the defect, but the place given and the model of the images don't follow it there. ", "HSE06": 1.53, "HISS": 1.6, "r²SCAN": 1.89}, {"member": "F", "note": "At mid-gap HSE06 has the charge 0 when bare, and +1 with the passivant. In HSE06's charge −1 the passivant has left the defect's own atoms, and bonds to Si127. In HSE06's charge −1 the named bond is still whole, and another has broken. With the passivant: In HSE06's charge −1 the defect's rebonding has left Si116 short of a bond, about 4 Å away and 2.2 Å into the Si from interface 1, Si(001) under SiO₂. A carrier on such an atom counts as staying at the defect, but the place given and the model of the images don't follow it there. ", "HSE06": 4.11, "HISS": 4.31, "r²SCAN": 4.26}, {"member": "H", "note": "At mid-gap HSE06 has the charge 0 when bare, and +1 with the passivant. In HSE06's charge 0 the passivant has left the defect's own atoms, and bonds to Si115. In HSE06's charge 0 the named bond is still whole, and another has broken. With the passivant: In HSE06 these atoms have left their sites in the clean stack, by up to 2.0 Å: in charge 0, O256. The energies and levels of such a charge include that rearrangement. With the passivant: In charge −1 the atoms ended in different forms in HSE06 and r²SCAN, so part of their difference is one of structure.", "HSE06": 1.56, "HISS": 1.63, "r²SCAN": 1.62}, {"member": "H and Cl", "HSE06": 4.58, "HISS": 4.7, "r²SCAN": 4.91}, {"member": "H and F", "HSE06": 7.05, "HISS": 7.28, "r²SCAN": 7.41}, {"member": "H and NH₂", "HSE06": 4.57, "HISS": 4.73, "r²SCAN": 4.79}, {"member": "H and OH", "HSE06": 5.87, "HISS": 6.06, "r²SCAN": 6.16}, {"member": "N", "note": "At mid-gap HSE06 has the charge 0 when bare, and +1 with the passivant. In HSE06's charge +1 the named bond is still whole, and another has broken. With the passivant: In charge −1 the atoms ended in different forms in HSE06 and r²SCAN, so part of their difference is one of structure. With the passivant: In HSE06's charge −1 the defect's rebonding has left Si89 short of a bond, about 5 Å away and 6.4 Å into the Si from interface 1, Si(001) under SiO₂. A carrier on such an atom counts as staying at the defect, but the place given and the model of the images don't follow it there. ", "HSE06": 6.04, "HISS": 6.12, "r²SCAN": 5.96}, {"member": "NH", "HSE06": 5.26, "HISS": 5.39, "r²SCAN": 5.38}, {"member": "O", "HSE06": 7.25, "HISS": 7.43, "r²SCAN": 7.54}, {"member": "OH", "note": "At mid-gap HSE06 has the charge 0 when bare, and +1 with the passivant.", "HSE06": 3.77, "HISS": 3.96, "r²SCAN": 3.85}, {"member": "S", "note": "In HSE06's charge 0 the passivant has left the defect's own atoms, and bonds to Si119 and Si166. In HSE06's charge 0 the named bond is still whole, and another has broken.", "HSE06": 3.23, "HISS": 3.26, "r²SCAN": 3.44}], "agreement": {"margin": 0.05, "all methods": {"on_each_member's_sign": {"agree": 15, "disagree": 0}, "on_each_pair's_order": {"agree": 99, "disagree": 3, "too_close_to_tell": 3}}, "HISS against HSE06": {"on_each_member's_sign": {"agree": 15, "disagree": 0}, "on_each_pair's_order": {"agree": 101, "disagree": 0, "too_close_to_tell": 4}, "mean_difference": 0.145, "mean_absolute_difference_as_percent_of_the_mean_size": 3.0, "mean_absolute_difference_in_changes_between_members_as_percent_of_their_mean_size": 3.3}, "r²SCAN against HSE06": {"on_each_member's_sign": {"agree": 15, "disagree": 0}, "on_each_pair's_order": {"agree": 99, "disagree": 2, "too_close_to_tell": 4}, "mean_difference": 0.236, "mean_absolute_difference_as_percent_of_the_mean_size": 5.1, "mean_absolute_difference_in_changes_between_members_as_percent_of_their_mean_size": 7.9}}}, {"quantity": "the energy that passivation takes up, in eV, with atoms exchanged with their elements and the Fermi level at mid-gap in Si", "methods_and_checks": ["Plane-wave PAW DFT, with waves that fade out about a cutoff of 510 eV and end at 561, the one k-point (¼, ¼, ¼) and 0.01 eV of Gaussian smearing. The meta-GGA r²SCAN and the screened hybrid HSE06 each relaxed all the atoms, at a fixed lattice. The learned potential PET-MAD proposed the forms. Each defect is in its lowest held charge, and a group such as OH is whole unless a note says otherwise. A layer's band edges are calculated apart, in the same functional on a k-mesh, and lined up by the potential at its inner atoms. They are the bulk material's, and lack a thin layer's confinement, though a monolayer's are those of the lone sheet. A crystal's have r²SCAN's shift from spin–orbit coupling, which nothing else has, and a glass's lie in the tails of its bands. Against 10 measured activation energies of H₂'s reaction with dangling bonds and of the H's loss, with zero-point terms, HSE06 was 0.35 eV off on average (16% of their size). That missed our marks, but beat predicting no change between like cases. The others' mean misses were: HISS 0.36 eV (17%), r²SCAN 0.39 eV (18%). At the Si and Ge of a channel, its barriers counted from H₂ in the gas were on average 0.33 eV too low (21%), and its energies to free an H atom 0.48 eV too high (18%). Some of the measured barriers count from H₂ dissolved in the oxide, which could move that first error by 0.1 eV (6%) either way. Those are all in Si, SiGe, SiC or SiO₂, and no other material's, passivant's or step's energy was checked. r²SCAN's anharmonic X–H stretches were on average 2.6% from 12 measured ones, some of them on free surfaces. That failed our check, as it did no better between like cases than predicting no change. Against 10 measured levels of dangling bonds at Si and SiC under SiO₂, HSE06 was 0.58 eV off on average (28% of the gap). That failed our check, as it did no better between like cases than predicting no change. On Si its +1/0 levels were on average 0.31 eV too low (28%), and its 0/−1 levels 0.13 eV too high (12%). On SiC those of a C adatom over a second-layer C, which may not be the measured centre, were 2.01 eV too high (62%). Against 46 measured levels of main-group defects in bulk crystals, placed in the middle of such stacks' channels, HSE06 gave a value for 43, and was 0.13 eV off on average (7% of the gap). That missed our marks, but beat predicting no change between like cases. Against 24 measured levels of transition metals placed likewise, HSE06 was 0.18 eV off on average (13% of the gap). That passed our check. Against 9 measured levels in insulators, which are less surely assigned, HSE06 gave a value for 7, and was 0.54 eV off on average (8% of the insulator's calculated gap), mostly too low. That missed our marks, but beat predicting no change between like cases. Against 36 measured valence offsets at insulators, HSE06 was 0.73 eV off on average (36% of their size), mostly too low. That missed our marks, but beat predicting no change between like cases. HSE06's isotropic hyperfine couplings were a median of 22% from 9 measured ones. That missed our marks, but beat predicting no change between like cases. For SiO₂ on Si(001) (model 2), the HSE06 barrier for holes from Si into amorphous SiO₂, as a mean over its interfaces, is 0.73 eV (16%) under the median of 4 laboratories' measurements. For SiO₂ on Si(001) (model 2), the HSE06 barrier for electrons from the valence edge of Si into amorphous SiO₂, as a mean over its interfaces, is 0.51 eV (12%) under the median of 2 laboratories' measurements. "], "members": [{"member": "2 Cl", "note": "In HSE06's charge +2, +1, −1 and −2 the named bond is still whole, and another has broken. With the passivant: In HSE06's charge +2 and +1 the defect's rebonding has left Si119 short of a bond, about 4 Å away and 2.7 Å into the Si from interface 1, Si(001) under SiO₂. In charge +1 an unpaired electron is centred there. A carrier on such an atom counts as staying at the defect, but the place given and the model of the images don't follow it there. ", "HSE06": -1.36, "HISS": -1.64, "r²SCAN": -1.85}, {"member": "2 F", "note": "With the passivant: In HSE06's charge +1 every held start rebonded, so that the defect left the site at which it was made, or spread into the glass. A level to a charge that stayed includes that rearrangement, which needn't be undone when the carrier returns.", "HSE06": -7.86, "HISS": -8.39, "r²SCAN": -8.23}, {"member": "2 H", "note": "In HSE06's charge 0 the named bond is still whole, and another has broken.", "HSE06": -0.08, "HISS": -0.26, "r²SCAN": -0.11}, {"member": "Cl", "note": "In HSE06's charge −1 the passivant is beyond a covalent bond's length from every atom of the stack. In HSE06's charge +1 and 0 the named bond is still whole, and another has broken. With the passivant: In HSE06 these atoms have left their sites in the clean stack, by up to 2.7 Å: in charge +1, O238. The energies and levels of such a charge include that rearrangement. With the passivant: In HSE06's charge 0 the defect's rebonding has left Si111 short of a bond, about 4 Å away and 2.5 Å into the Si from interface 1, Si(001) under SiO₂. In charge 0 an unpaired electron is centred there. A carrier on such an atom counts as staying at the defect, but the place given and the model of the images don't follow it there. ", "HSE06": -0.22, "HISS": -0.39, "r²SCAN": -0.59}, {"member": "F", "note": "At mid-gap HSE06 has the charge 0 when bare, and +1 with the passivant. In HSE06's charge −1 the passivant has left the defect's own atoms, and bonds to Si127. In HSE06's charge −1 the named bond is still whole, and another has broken. With the passivant: In HSE06's charge −1 the defect's rebonding has left Si116 short of a bond, about 4 Å away and 2.2 Å into the Si from interface 1, Si(001) under SiO₂. A carrier on such an atom counts as staying at the defect, but the place given and the model of the images don't follow it there. ", "HSE06": -3.33, "HISS": -3.66, "r²SCAN": -3.41}, {"member": "H", "note": "At mid-gap HSE06 has the charge 0 when bare, and +1 with the passivant. In HSE06's charge 0 the passivant has left the defect's own atoms, and bonds to Si115. In HSE06's charge 0 the named bond is still whole, and another has broken. With the passivant: In HSE06 these atoms have left their sites in the clean stack, by up to 2.0 Å: in charge 0, O256. The energies and levels of such a charge include that rearrangement. With the passivant: In charge −1 the atoms ended in different forms in HSE06 and r²SCAN, so part of their difference is one of structure.", "HSE06": 0.7, "HISS": 0.63, "r²SCAN": 0.72}, {"member": "H and Cl", "HSE06": -1.01, "HISS": -1.23, "r²SCAN": -1.28}, {"member": "H and F", "HSE06": -4.01, "HISS": -4.37, "r²SCAN": -4.22}, {"member": "H and NH₂", "HSE06": -0.82, "HISS": -1.12, "r²SCAN": -0.98}, {"member": "H and OH", "HSE06": -3.21, "HISS": -3.57, "r²SCAN": -3.37}, {"member": "N", "note": "At mid-gap HSE06 has the charge 0 when bare, and +1 with the passivant. In HSE06's charge +1 the named bond is still whole, and another has broken. With the passivant: In charge −1 the atoms ended in different forms in HSE06 and r²SCAN, so part of their difference is one of structure. With the passivant: In HSE06's charge −1 the defect's rebonding has left Si89 short of a bond, about 5 Å away and 6.4 Å into the Si from interface 1, Si(001) under SiO₂. A carrier on such an atom counts as staying at the defect, but the place given and the model of the images don't follow it there. ", "HSE06": -1.13, "HISS": -1.43, "r²SCAN": -1.17}, {"member": "NH", "HSE06": -1.79, "HISS": -2.08, "r²SCAN": -1.92}, {"member": "O", "HSE06": -4.54, "HISS": -4.9, "r²SCAN": -4.71}, {"member": "OH", "note": "At mid-gap HSE06 has the charge 0 when bare, and +1 with the passivant.", "HSE06": -3.38, "HISS": -3.73, "r²SCAN": -3.4}, {"member": "S", "note": "In HSE06's charge 0 the passivant has left the defect's own atoms, and bonds to Si119 and Si166. In HSE06's charge 0 the named bond is still whole, and another has broken.", "HSE06": -0.39, "HISS": -0.57, "r²SCAN": -0.49}], "agreement": {"margin": 0.05, "all methods": {"on_each_member's_sign": {"agree": 15, "disagree": 0}, "on_each_pair's_order": {"agree": 100, "disagree": 2, "too_close_to_tell": 3}}, "HISS against HSE06": {"on_each_member's_sign": {"agree": 15, "disagree": 0}, "on_each_pair's_order": {"agree": 104, "disagree": 0, "too_close_to_tell": 1}, "mean_difference": -0.285, "mean_absolute_difference_as_percent_of_the_mean_size": 12.7, "mean_absolute_difference_in_changes_between_members_as_percent_of_their_mean_size": 5.0}, "r²SCAN against HSE06": {"on_each_member's_sign": {"agree": 15, "disagree": 0}, "on_each_pair's_order": {"agree": 100, "disagree": 2, "too_close_to_tell": 3}, "mean_difference": -0.172, "mean_absolute_difference_as_percent_of_the_mean_size": 7.7, "mean_absolute_difference_in_changes_between_members_as_percent_of_their_mean_size": 6.8}}}, {"quantity": "the level +2/+1 with the passivant, in eV over the valence edge of Si"}, {"quantity": "the level +2/0 with the passivant, in eV over the valence edge of Si"}, {"quantity": "the level +1/0 with the passivant, in eV over the valence edge of Si"}, {"quantity": "the level 0/−1 with the passivant, in eV over the valence edge of Si"}]}